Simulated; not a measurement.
{"material": "amorphous SiO₂/largely crystalline HfO₂ with an oxide layer of 75% Eu and 25% Pr", "family": "dipole layers between amorphous silica and largely crystalline hafnia", "design": {"dopant": "Eu", "codopant": "Pr", "share": 25}, "added_cations_1e14_per_cm2": {"Eu": 5.44, "Pr": 1.81}, "method": "Learned potentials made this structure. NEP89 quenched the two films, and PET-MAD relaxed them, and then, with every mass set to 25 u, melted the middle of the stack at 5000 K, held it at 3200 K for 4.5 ps, cooled it to 1400 K in 9 ps and then to 100 K, and relaxed it. r²SCAN in VASP at 420 eV (PAW, Γ point, dipole correction) then relaxed it for up to 12 steps, towards 0.12 eV/Å. Atoms tagged 0 stayed where the potentials put them, and those tagged 2 moved as one body. A threshold shift is the vacuum step of a blank, which is the same stack with a layer of HfO₂, less this stack's. The learned potential is poor for open 4f shells, so it melted Y in place of Eu, and only the DFT relaxation tells the two apart. There Eu is trivalent, with its 4f electrons held in the core, so their levels are left out of the gap. The learned potential is poor for open 4f shells, so it melted La in place of Pr, and only the DFT relaxation tells the two apart. There Pr is trivalent, with its 4f electrons held in the core, so their levels are left out of the gap. Our DFT code has no PAW file of Eu, Gd or Yb with 4f in the core, so VASP calculated these cells. The undoped ones are our DFT code's.", "check_against_measurements": "This method missed its check: for six elements, differences between mean shifts were 0.32 V off, where 0.25 was allowed and predicting no change gives 0.44. That supports a large change's direction, and not its size. The other quantities are unchecked. No measured shift was compared for Eu. No measured shift was compared for Pr.", "limits": "There is no silicon channel, gate metal or fixed charge, and the layer was put at the interface by hand. The potentials have no explicit long-range electrostatics. PET-MAD's energies favour large dipoles more than r²SCAN's do, so it probably exaggerates differences between layers. The slab's free faces can set its gap. The melt's height is fixed by an assumed volume for each oxide, which the added thickness mostly repeats.", "note": "This is one small glass. Its step scatters from glass to glass by 0.6 to 1.2 V, depending on the layer, so only the mean of many is a prediction. A state's shares are of its weight inside VASP's PAW spheres, and another division would give other shares.", "caution": "Some of these results are doubtful; see the notes after them.", "zero_of_the_shifts": "The blank only adds HfO₂ to HfO₂, which should shift nothing, yet its vacuum step lies 0.26 ± 0.05 V from that of the stack with no layer, for an unknown cause. So the zero of these shifts is unsure by about that much, and those from the blank were mostly more negative than the measured ones.", "threshold_shift_of_all_cells_V": {"mean": -0.383, "standard_error": 0.066, "cells": 128, "mean_from_the_stack_with_no_layer": -0.118}, "r2SCAN": {"vacuum_step_hafnia_less_silica_eV": 0.322, "slab_gap_eV": 4.032, "highest_filled_state_shares": {"Si": 0.0, "O": 0.91, "Hf": 0.04, "Eu": 0.05, "Pr": 0.0}, "lowest_empty_state_shares": {"Si": 0.36, "O": 0.55, "Hf": 0.01, "Eu": 0.08, "Pr": 0.0}, "threshold_shift_V": -1.695, "largest_force_left_eV_per_angstrom": 0.153, "dopants": {"Eu": {"effective_coordination_number": 5.05, "oxygen_bond_angstrom": 2.278, "share_of_its_oxygens_on_Si": 0.35, "share_of_its_oxygens_on_Hf": 0.55}, "Pr": {"effective_coordination_number": 6.1, "oxygen_bond_angstrom": 2.455, "share_of_its_oxygens_on_Si": 0.0, "share_of_its_oxygens_on_Hf": 0.91}}, "Si_O_Si_bridges": 44, "oxygens_on_one_Si": 7, "O_O_bonds": 0}, "structure_from_the_learned_potentials": {"cell_angstrom": [10.5, 10.5, 29.0], "elements": "Si Si Si O Si O Si O O O O Si Si Si Si O O Si O Si Si O O Si O Si O O Si O O Si O Si O Si Si O Si Si Si O O O O O O O O Si O O O O Si O O O O O O O O O O O O O O O O O O Hf Hf O O O O O O O O O Hf O O O O O O O O Hf O O O Hf O Hf O O Hf O Hf Hf Hf O O O Hf O O Hf Hf O O Hf O O Hf Hf O O O Hf Hf O O Hf Hf O Hf O O O O Hf Hf O O Hf O O O Eu O O O O Eu O O Eu O Eu O O Pr Eu O O Pr Eu", "tags": "10111100011101110101110110100110100001000111000001010100100100000101011121111211211122212221211122121122112222222211222211212111121121211212122111111111111111111111", "positions_angstrom": [[2.905, 6.408, 11.341], [4.583, 10.281, 6.018], [5.722, 5.704, 10.982], [0.098, 0.534, 11.733], [6.787, 9.597, 11.753], [8.366, 3.822, 9.95], [7.96, 3.932, 8.404], [3.571, 0.845, 5.26], [2.392, 4.998, 7.522], [1.48, 2.948, 13.139], [5.888, 6.634, 9.646], [8.185, 6.941, 11.845], [2.43, 1.911, 5.777], [4.244, 0.219, 11.152], [4.477, 2.935, 10.386], [3.291, 0.575, 9.85], [4.439, 0.126, 7.621], [1.632, 3.62, 11.671], [9.932, 1.533, 7.276], [9.224, 2.777, 10.836], [9.68, 10.354, 10.678], [7.045, 8.071, 12.206], [4.771, 2.489, 8.799], [2.809, 8.824, 13.27], [5.48, 4.138, 10.651], [3.667, 1.329, 8.423], [3.058, 6.387, 9.699], [2.744, 3.464, 5.349], [8.448, 7.494, 6.575], [5.517, 9.784, 10.747], [5.337, 1.95, 15.572], [3.612, 7.319, 6.305], [4.449, 6.172, 11.847], [7.721, 10.218, 5.837], [0.664, 5.128, 5.656], [2.115, 6.365, 8.354], [6.062, 6.389, 8.044], [8.443, 2.389, 12.136], [2.249, 4.91, 5.897], [8.604, 1.15, 8.13], [9.87, 1.815, 5.673], [1.878, 5.229, 11.804], [10.368, 9.184, 9.793], [8.932, 7.095, 10.419], [9.361, 3.34, 5.335], [0.924, 1.578, 5.208], [7.606, 2.42, 7.945], [9.434, 7.773, 7.853], [8.337, 8.736, 5.534], [9.998, 7.653, 9.333], [4.711, 6.505, 7.183], [2.909, 3.195, 10.703], [7.852, 10.403, 7.449], [8.164, 9.934, 10.987], [9.651, 4.77, 6.079], [9.295, 4.494, 7.651], [0.69, 6.591, 9.119], [6.132, 10.405, 5.491], [3.072, 6.178, 5.249], [9.124, 6.752, 13.11], [4.128, 8.732, 5.719], [7.008, 7.414, 7.269], [8.808, 6.131, 5.744], [6.715, 4.896, 8.033], [2.352, 7.602, 7.315], [1.472, 9.464, 13.896], [8.712, 0.802, 5.093], [2.444, 7.797, 12.015], [2.51, 1.845, 7.404], [9.217, 1.242, 9.698], [7.127, 5.674, 11.822], [0.249, 3.294, 10.844], [8.639, 1.653, 23.833], [3.554, 6.86, 19.715], [8.432, 10.401, 19.708], [2.206, 5.336, 19.749], [7.533, 8.626, 19.337], [8.609, 3.403, 21.879], [7.348, 5.936, 18.935], [7.06, 1.274, 19.208], [0.954, 8.639, 23.907], [4.642, 8.585, 20.239], [1.296, 8.224, 16.601], [7.148, 3.078, 17.159], [4.763, 5.141, 22.363], [8.642, 8.645, 23.843], [8.606, 10.392, 21.887], [2.187, 8.373, 19.584], [5.883, 3.394, 22.067], [3.393, 1.645, 23.845], [8.612, 6.903, 21.878], [4.391, 10.487, 18.051], [0.639, 6.897, 22.078], [3.527, 3.486, 19.648], [9.668, 3.434, 18.092], [9.692, 5.15, 20.259], [3.394, 8.636, 23.833], [7.353, 6.894, 23.46], [8.065, 7.76, 15.608], [10.019, 5.149, 22.364], [6.299, 4.1, 14.281], [1.44, 5.344, 16.961], [7.347, 3.398, 23.459], [3.36, 6.874, 21.885], [8.881, 2.929, 16.16], [3.44, 10.219, 19.701], [10.019, 8.644, 22.376], [3.353, 10.398, 21.888], [3.354, 3.385, 21.88], [3.392, 5.132, 23.839], [10.019, 1.646, 22.372], [0.952, 1.647, 23.902], [0.949, 5.147, 23.897], [7.35, 10.396, 23.467], [5.222, 4.017, 16.067], [1.687, 3.034, 18.894], [0.631, 3.396, 22.081], [2.104, 10.392, 23.477], [6.203, 8.642, 23.891], [0.632, 10.394, 22.093], [8.741, 7.002, 19.801], [0.344, 1.629, 18.361], [6.198, 5.145, 23.889], [6.755, 10.12, 16.883], [8.639, 5.153, 23.83], [0.584, 4.948, 18.665], [5.789, 1.248, 17.466], [4.185, 1.638, 20.251], [0.285, 2.036, 16.146], [2.102, 6.888, 23.47], [0.629, 8.806, 18.421], [1.677, 0.191, 18.769], [4.762, 1.646, 22.369], [9.922, 8.782, 20.254], [6.2, 1.651, 23.892], [9.808, 1.514, 20.134], [9.685, 10.347, 18.054], [4.77, 8.64, 22.367], [2.766, 6.846, 15.956], [5.878, 10.395, 22.083], [10.224, 6.916, 18.424], [2.103, 3.392, 23.468], [5.885, 6.891, 22.068], [4.701, 5.118, 20.229], [3.612, 8.08, 14.483], [1.318, 4.284, 15.035], [3.533, 10.098, 12.446], [4.633, 3.22, 17.986], [1.382, 6.349, 14.537], [3.928, 7.006, 17.722], [6.607, 2.185, 13.454], [8.254, 1.585, 14.827], [4.912, 1.739, 11.465], [10.354, 7.892, 14.766], [3.507, 4.86, 15.469], [7.56, 9.839, 14.959], [9.379, 4.546, 15.199], [9.478, 9.742, 14.204], [6.294, 7.73, 17.545], [0.26, 0.835, 13.864], [6.512, 10.453, 13.079], [6.188, 5.76, 16.299], [7.661, 3.665, 19.517], [7.616, 5.799, 14.636]]}, "structure_after_r2SCAN": {"cell_angstrom": [10.5, 10.5, 29.0], "elements": "Si Si Si O Si O Si O O O O Si Si Si Si O O Si O Si Si O O Si O Si O O Si O O Si O Si O Si Si O Si Si Si O O O O O O O O Si O O O O Si O O O O O O O O O O O O O O O O O O Hf Hf O O O O O O O O O Hf O O O O O O O O Hf O O O Hf O Hf O O Hf O Hf Hf Hf O O O Hf O O Hf Hf O O Hf O O Hf Hf O O O Hf Hf O O Hf Hf O Hf O O O O Hf Hf O O Hf O O O Eu O O O O Eu O O Eu O Eu O O Pr Eu O O Pr Eu", "tags": "10111100011101110101110110100110100001000111000001010100100100000101011121111211211122212221211122121122112222222211222211212111121121211212122111111111111111111111", "positions_angstrom": [[2.936, 6.464, 11.312], [4.583, 10.281, 6.018], [5.762, 5.727, 10.98], [0.256, 0.579, 11.601], [6.852, 9.652, 11.66], [8.382, 3.806, 9.943], [7.96, 3.932, 8.404], [3.571, 0.845, 5.26], [2.392, 4.998, 7.522], [1.539, 2.979, 12.969], [5.9, 6.654, 9.636], [8.208, 7.006, 11.788], [2.43, 1.911, 5.777], [4.312, 0.261, 11.104], [4.53, 2.983, 10.354], [3.3, 0.588, 9.841], [4.439, 0.126, 7.621], [1.68, 3.677, 11.529], [9.932, 1.533, 7.276], [9.338, 2.787, 10.762], [9.789, 10.365, 10.628], [7.025, 8.108, 12.096], [4.771, 2.489, 8.799], [2.861, 8.896, 13.208], [5.562, 4.159, 10.626], [3.667, 1.329, 8.423], [3.083, 6.426, 9.669], [2.744, 3.464, 5.349], [8.448, 7.494, 6.575], [5.608, 9.886, 10.621], [5.593, 1.996, 15.461], [3.612, 7.319, 6.305], [4.466, 6.165, 11.823], [7.721, 10.218, 5.837], [0.664, 5.128, 5.656], [2.115, 6.365, 8.354], [6.062, 6.389, 8.044], [8.681, 2.408, 12.129], [2.249, 4.91, 5.897], [8.604, 1.15, 8.13], [9.87, 1.815, 5.673], [1.887, 5.286, 11.74], [10.448, 9.176, 9.74], [8.926, 7.111, 10.352], [9.361, 3.34, 5.335], [0.924, 1.578, 5.208], [7.606, 2.42, 7.945], [9.434, 7.773, 7.853], [8.337, 8.736, 5.534], [10.026, 7.656, 9.315], [4.711, 6.505, 7.183], [2.972, 3.296, 10.598], [7.852, 10.403, 7.449], [8.276, 9.928, 10.945], [9.651, 4.77, 6.079], [9.295, 4.494, 7.651], [0.688, 6.563, 9.099], [6.132, 10.405, 5.491], [3.072, 6.178, 5.249], [9.187, 6.884, 13.021], [4.128, 8.732, 5.719], [7.008, 7.414, 7.269], [8.808, 6.131, 5.744], [6.715, 4.896, 8.033], [2.352, 7.602, 7.315], [1.531, 9.552, 13.822], [8.712, 0.802, 5.093], [2.506, 7.874, 11.936], [2.51, 1.845, 7.404], [9.252, 1.253, 9.667], [7.174, 5.718, 11.796], [0.342, 3.347, 10.642], [8.81, 1.802, 23.566], [3.675, 7.002, 19.513], [8.573, 10.577, 19.447], [2.339, 5.488, 19.528], [7.691, 8.791, 19.236], [8.78, 3.553, 21.612], [7.498, 6.14, 18.724], [7.225, 1.529, 19.127], [1.126, 8.788, 23.64], [4.819, 8.707, 19.969], [1.503, 8.362, 16.468], [7.268, 3.279, 17.011], [4.935, 5.29, 22.096], [8.814, 8.795, 23.576], [8.778, 10.542, 21.62], [2.358, 8.543, 19.395], [6.055, 3.544, 21.8], [3.565, 1.795, 23.578], [8.783, 7.053, 21.611], [4.57, 10.555, 17.806], [0.81, 7.047, 21.811], [3.647, 3.638, 19.445], [9.809, 3.586, 17.924], [9.841, 5.316, 20.014], [3.566, 8.786, 23.566], [7.524, 7.044, 23.192], [8.049, 7.919, 15.612], [10.19, 5.299, 22.098], [6.295, 4.249, 14.141], [1.561, 5.536, 16.769], [7.519, 3.548, 23.192], [3.531, 7.024, 21.618], [9.002, 3.083, 16.052], [3.611, 10.352, 19.462], [10.19, 8.794, 22.109], [3.525, 10.547, 21.622], [3.526, 3.535, 21.612], [3.564, 5.282, 23.572], [10.191, 1.796, 22.104], [1.124, 1.797, 23.635], [1.121, 5.296, 23.63], [7.522, 10.546, 23.2], [5.304, 4.139, 15.933], [1.836, 3.206, 18.65], [0.803, 3.546, 21.814], [2.275, 10.542, 23.21], [6.375, 8.792, 23.624], [0.804, 10.544, 21.826], [8.915, 7.184, 19.563], [0.526, 1.774, 18.152], [6.369, 5.295, 23.622], [7.085, 10.366, 16.998], [8.811, 5.303, 23.563], [0.724, 5.099, 18.458], [5.943, 1.425, 17.43], [4.355, 1.777, 19.978], [0.404, 2.202, 15.997], [2.274, 7.038, 23.203], [0.809, 8.983, 18.254], [1.867, 0.351, 18.536], [4.934, 1.796, 22.102], [10.1, 8.947, 20.005], [6.372, 1.801, 23.625], [9.992, 1.642, 19.9], [9.874, 10.501, 17.826], [4.942, 8.79, 22.1], [2.905, 6.957, 15.826], [6.05, 10.545, 21.816], [10.39, 7.085, 18.197], [2.274, 3.542, 23.201], [6.056, 7.04, 21.802], [4.843, 5.259, 19.971], [3.75, 8.181, 14.37], [1.408, 4.429, 14.818], [3.635, 10.133, 12.395], [4.718, 3.322, 17.778], [1.532, 6.532, 14.348], [4.064, 7.171, 17.539], [6.691, 2.308, 13.351], [8.435, 1.722, 14.719], [4.937, 1.79, 11.426], [10.424, 8.001, 14.753], [3.592, 4.948, 15.318], [7.562, 10.004, 14.923], [9.448, 4.704, 15.09], [9.461, 9.799, 14.009], [6.386, 7.91, 17.499], [0.251, 0.977, 13.79], [6.558, 10.544, 12.947], [6.17, 5.887, 16.218], [7.852, 3.877, 19.348], [7.636, 5.953, 14.567]]}, "notes_on_the_results": {"known_limit": "Where our DFT code holds a lanthanide's 4f shell in the core, it uses pslibrary's PAW files with an added f projector. That projector was set by agreement with VASP, so a repeat in VASP isn't wholly independent. "}, "run_times": ["melt and quench of 2 cells with the learned potential PET-MAD, 64 runs (164 atoms): 2,054 to 5,279 s each on 4 vCPUs (AMD EPYC, Intel Xeon).", "r²SCAN relaxation in VASP, 128 runs (164 atoms): 1,186 to 5,922 s each on 16 vCPUs (AMD EPYC, Intel Xeon).", "HSE06 single point in VASP, 4 runs (164 atoms): 1,214 to 2,394 s each on 16 vCPUs (AMD EPYC)."]}